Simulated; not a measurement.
{"property": "core-level binding energies and their shifts (XPS)", "surface": "hydroxylated monoclinic ZrO₂(001), with 7.5 bridging OH per nm²", "species": "What this step leaves on the surface.", "step": "First ligand exchange, on hydroxylated monoclinic ZrO₂(001), with 7.5 bridging OH per nm²: AlMe₂Cl monomer binds at O–H and loses Me as CH₄", "equation": "O–H* + AlMe₂Cl → O–AlMeCl* + CH₄", "notation": "A star marks what is bound to the surface. Me is methyl. AlMe₂Cl arrives as a monomer. Such compounds can form dimers or chains, and the energies leave out what it takes to part those.", "molecules": ["AlMe₂Cl, chlorodimethylaluminium (DMAC)", "CH₄, methane"], "structure_from": "r²SCAN+rVV10 in our DFT code relaxed it, after a search with a learned potential. In that functional the step's energy is -3.86 eV, where a negative one is downhill. That doesn't show that the step occurs, and the product may have lower forms.", "series": ["Core levels after a step on several surfaces: AlMe₂Cl monomer binds at X–H and loses Me as CH₄, changing the surface", "Core levels after a step on hydroxylated monoclinic ZrO₂(001), with 7.5 bridging OH per nm²: a precursor of Al binds at O–H and loses Me as CH₄, changing the rest of the precursor", "Core levels after a step on hydroxylated monoclinic ZrO₂(001), with 7.5 bridging OH per nm²: AlMe₂Cl monomer loses one Me after another, the first as it arrives from the gas, changing the number of ligands already lost"], "slab": "The slab was cut from the bulk crystal, with 4 trilayers, of which the lowest is held. Water was split on it, at places that were sought with the learned potential PET-MAD and ranked in r²SCAN+rVV10. Its back has the same ending, which is held too. Here its cell has 72 O, 32 Zr, 18 H, Al, C and Cl in all, on 1.07 nm², which makes 0.93 of the added species per nm².", "definition": "A binding energy is the energy that takes one electron out of that atom's core shell, with the other electrons relaxed and the nuclei held, as in the main line of an X-ray photoelectron spectrum (XPS). It counts from the clean face's vacuum level, with the substrate's own lines held where they are on the clean face, as spectra are aligned in practice. A measured spectrum counts from the sample's Fermi level, and so lies several eV lower, so it's the distances between the lines here, the substrate's included, that compare with one. A shift is this line less the other, so that a positive one is a higher binding energy. Its initial-state part is the change in the depth of the shell's Kohn–Sham level without a hole, and its final-state part is the rest, which is negative where the hole is better screened. Satellites, multiplets and vibrations are left out.", "method": "Plane-wave PAW DFT in VASP 6.6.1, in r²SCAN, HSE06 and PBEsol, all on that one structure, with a cutoff of 450 eV, real-space projectors, Gaussian smearing of 0.05 eV, the Γ point, and the Coulomb kernel cut off across the vacuum. The PAW files are O, Zr_sv, H, Al_GW, C and Cl_GW. Each energy is the difference of two self-consistent total energies, with and without the hole (ΔSCF). The hole is spherical and has no spin, and the rest of the core is frozen. The runs have no spin. The electron leaves the slab. Our own classical correction turns the thin slab, with a hole in every cell, into a thick solid with one hole. It treats the hole as a charge in a layered dielectric (after Komsa and Pasquarello, Phys. Rev. Lett. 110, 095505, 2013), whose permittivity is the slab's own answer to a field in r²SCAN. With a hole the bands' fillings are held, with few or no empty bands, so VASP's warnings of too few bands and of their order are expected. The energy is minimised until a step gains under 3 meV, or for at most 16 steps (twice, if those still gain over 30), in PBEsol from the ground state's orbitals, and then in each other functional from the last one's. That aims at the state which grows out of the ground state, though where the hole pulls an empty level down, electrons can drift into it. Charges are Bader's, from critic2, and count the hole's own. They're only a rough guide to a shift, since a hole makes its atom's basin swell, and the border between two atoms of one element moves easily. So a species' gain of Bader electrons overstates what the hole draws from the slab, most of all where its atom is bonded to the surface. A bond here is a distance within about 0.4 Å of the sum of two covalent radii. For H that is 0.3 Å, so a line's fragment may be named without an H that bridges to the surface.", "scale": "The calculation gives only differences, so each functional is made to match one measured line of each element, which no shift depends on: Al 2p3/2 at 72.7 eV from the Fermi level in aluminium (as given by Preobrajenski et al., 2021), with HSE06 made to match r²SCAN on AlCl3 gas instead; Cl 2p3/2 at 207.39 eV in HCl gas (as given by Beach, 1985); C 1s at 290.84 eV in CH4 gas (as given by Wang and Chong, 2025); O 1s at 539.9 eV in H2O gas (as given by Ozaki et al., 2016); Zr 3d5/2 at 178.8 eV from the Fermi level in zirconium (as given by the X-Ray Data Booklet), with HSE06 made to match r²SCAN on ZrCl4 gas instead. ", "known_errors": "Our lab check was on OH, water and small molecules on oxides, half of them on TiO₂. r²SCAN missed 14 measured shifts between two lines of one element in one sample by 0.30 eV on average, or 11% of their mean size (HSE06 by 0.31 eV and PBEsol by 0.29 eV), and by 1.1 at most, and had the right sign in 14 of the 14 of 0.2 eV or more. It missed 4 distances between lines of unlike elements by 0.34 eV on average, or 0.16% (HSE06 by 0.26 eV and PBEsol by 0.53 eV), and by 0.5 at most. That met our own marks. It had no case like this one, with such a species on this sort of substrate, so these values' errors may be larger. A transition metal's own line in a compound is less sure: r²SCAN missed 6 measured shifts of Ti, Cr, Fe and Co between gases by 0.45 eV on average, or 18% (HSE06 by 0.30 eV). The scale of Al and Zr is set in a metallic crystal, and carries over to other materials less well. On such scales r²SCAN's binding energies of gases were off from measurements by -0.1 to +0.1 eV for Sn, -1.2 to -0.3 eV for Ti, -1.1 to -0.3 eV for Cr, +0.3 to +0.4 eV for Fe and +0.2 to +0.9 eV for Co (at most 0.3%), and no other element was tested. A distance between such a line and another element's has that error too, and shifts between like compounds should be surer. On the molecules by which we chose the PAW files, r²SCAN's shifts differed on average from those of all-electron PySCF, whose whole core relaxes, by 0.15 eV for Al (6%; 6 molecules; 0.09 eV in the final-state part alone), 0.09 eV for Cl (3%; 7 molecules; 0.03 eV in the final-state part alone), 0.05 eV for C (1%; 10 molecules; 0.03 eV in the final-state part alone), 0.03 eV for O (2%; 8 molecules; 0.05 eV in the final-state part alone) and 0.05 eV for Zr (2%; 4 molecules; 0.05 eV in the final-state part alone). In tests on a few insulators and semiconductors, a line moved by 0.03 eV on average and 0.16 at most with the holes twice as far apart, at the same coverage (21 holes, in PBEsol); by 0.03 eV on average and 0.10 at most with a thicker slab (9 holes, in PBEsol); by 0.01 eV on average and 0.08 at most with a finer k-mesh (15 holes, in PBEsol); by 0.03 eV on average and 0.13 at most with a cutoff of 600 eV and exact projectors (9 holes, in r²SCAN). Between our thin slabs of one compound, the distance of the substrate's own lines from each other varies by up to about 0.4 eV (0.7 in SrTiO₃). No shift of a surface species from a free molecule was checked against measurements, and such a one also has the error of the face's vacuum level. The lines are for this coverage, and include the field of the species in the other cells. In three PBEsol tests outside metals, a quarter of the coverage moved a line by 0.14 to 0.37 eV, or 14 to 27% of the species' change to the vacuum level. A line also depends on its structure: bonds 0.02 Å shorter moved one molecule's Hf 4f by 0.22 eV.", "substrate": {"about": "Its own lines are of a hole on one atom near the clean slab's middle, which is only 5 Å under its outermost atoms, moved by their initial-state shifts to the mean of that element's atoms there.", "binding_energy_eV": {"Zr 3d5/2": {"r²SCAN": 186.62, "HSE06": 186.68, "PBEsol": 186.25}, "O 1s": {"r²SCAN": 535.02, "HSE06": 535.05, "PBEsol": 535.13}}, "standard_deviation_of_those_atoms'_levels_in_r²SCAN_eV": {"Zr": 0.03, "O": 0.14}, "electronic_permittivity_in_the_slab's_middle_in_r²SCAN": 4.6, "change_of_the_vacuum_level_from_the_clean_face's_in_r²SCAN_eV": 0.44}, "lines": [{"line": "Al 2p3/2", "atom": "Al1", "which_is": "Al in CH3AlCl, bonded to C and Cl, and to 3 O of the surface", "atoms_like_it_with_itself": 1, "bond_lengths_ang": {"C": [1.96], "Cl": [2.38], "surface O": [1.82, 1.84, 1.96]}, "height_over_the_clean_face's_outermost_heavy_atom_ang": 0.7, "binding_energy_eV": {"r²SCAN": 78.45, "HSE06": 78.43, "PBEsol": 78.27}, "shifts": [{"from": "free AlMe2Cl's Al bonded to 2 C and Cl", "eV": {"r²SCAN": -2.0, "HSE06": -2.0, "PBEsol": -2.09}, "initial-state_part_in_r²SCAN_eV": -0.61, "final-state_part_in_r²SCAN_eV": -1.39}], "in_r²SCAN": {"bader_charge_without_and_with_the_hole_e": [2.42, 2.67], "species'_gain_of_bader_electrons_with_the_hole": 0.34, "correction_for_the_hole's_images_already_included_eV": 3.26}}, {"line": "Cl 2p3/2", "atom": "Cl2", "which_is": "Cl in CH3AlCl, bonded to Al, and to Zr of the surface", "atoms_like_it_with_itself": 1, "bond_lengths_ang": {"Al": [2.38], "surface Zr": [2.71]}, "hydrogen_bonds": ["accepted from O, 2.34 Å from the H"], "height_over_the_clean_face's_outermost_heavy_atom_ang": 1.2, "binding_energy_eV": {"r²SCAN": 203.41, "HSE06": 203.42, "PBEsol": 203.44}, "shifts": [{"from": "free AlMe2Cl's Cl bonded to Al", "eV": {"r²SCAN": -1.95, "HSE06": -1.91, "PBEsol": -1.93}, "initial-state_part_in_r²SCAN_eV": -0.35, "final-state_part_in_r²SCAN_eV": -1.6}], "in_r²SCAN": {"bader_charge_without_and_with_the_hole_e": [-0.78, -0.02], "species'_gain_of_bader_electrons_with_the_hole": 0.2, "correction_for_the_hole's_images_already_included_eV": 3.26}}, {"line": "C 1s", "atom": "C3", "which_is": "C in CH3AlCl, bonded to 3 H and Al", "atoms_like_it_with_itself": 1, "bond_lengths_ang": {"H": [1.09, 1.09, 1.09], "Al": [1.96]}, "height_over_the_clean_face's_outermost_heavy_atom_ang": 2.6, "binding_energy_eV": {"r²SCAN": 287.94, "HSE06": 288.02, "PBEsol": 288.05}, "shifts": [{"from": "free AlMe2Cl's C bonded to 3 H and Al", "eV": {"r²SCAN": -1.96, "HSE06": -1.92, "PBEsol": -1.94}, "initial-state_part_in_r²SCAN_eV": -0.96, "final-state_part_in_r²SCAN_eV": -1.0}], "in_r²SCAN": {"bader_charge_without_and_with_the_hole_e": [-0.72, -1.35], "species'_gain_of_bader_electrons_with_the_hole": 0.13, "correction_for_the_hole's_images_already_included_eV": 3.61}}, {"line": "O 1s", "atom": "O4", "which_is": "surface O bonded to H and 2 Zr, and to Al of the species", "atoms_like_it_with_itself": 1, "bond_lengths_ang": {"H": [0.96], "Zr": [2.2, 2.34], "species Al": [1.96]}, "height_over_the_clean_face's_outermost_heavy_atom_ang": 0.1, "binding_energy_eV": {"r²SCAN": 537.15, "HSE06": 537.18, "PBEsol": 537.14}, "shifts": [{"from": "the substrate's own line", "eV": {"r²SCAN": 2.12, "HSE06": 2.13, "PBEsol": 2.01}, "initial-state_part_in_r²SCAN_eV": 0.81, "final-state_part_in_r²SCAN_eV": 1.31}], "in_r²SCAN": {"bader_charge_without_and_with_the_hole_e": [-1.38, -0.91], "correction_for_the_hole's_images_already_included_eV": 3.11}}, {"line": "Zr 3d5/2", "atom": "Zr5", "which_is": "surface Zr bonded to 6 O, and to Cl of the species", "atoms_like_it_with_itself": 1, "bond_lengths_ang": {"O": [2.0, 2.09, 2.14, 2.16, 2.2, 2.34], "species Cl": [2.71]}, "height_over_the_clean_face's_outermost_heavy_atom_ang": -1.1, "binding_energy_eV": {"r²SCAN": 186.62, "HSE06": 186.67, "PBEsol": 186.25}, "shifts": [{"from": "the substrate's own line", "eV": {"r²SCAN": 0.01, "HSE06": -0.01, "PBEsol": 0.01}, "initial-state_part_in_r²SCAN_eV": -0.13, "final-state_part_in_r²SCAN_eV": 0.14}], "in_r²SCAN": {"bader_charge_without_and_with_the_hole_e": [2.64, 2.69], "correction_for_the_hole's_images_already_included_eV": 2.96}}, {"line": "O 1s", "atom": "O6", "which_is": "surface O bonded to 2 Zr, and to Al of the species", "atoms_like_it_with_itself": 1, "bond_lengths_ang": {"Zr": [2.1, 2.2], "species Al": [1.82]}, "height_over_the_clean_face's_outermost_heavy_atom_ang": -0.6, "binding_energy_eV": {"r²SCAN": 535.03, "HSE06": 535.04, "PBEsol": 535.12}, "shifts": [{"from": "the substrate's own line", "eV": {"r²SCAN": 0.01, "HSE06": -0.01, "PBEsol": -0.01}, "initial-state_part_in_r²SCAN_eV": -0.4, "final-state_part_in_r²SCAN_eV": 0.41}], "in_r²SCAN": {"bader_charge_without_and_with_the_hole_e": [-1.45, -0.87], "correction_for_the_hole's_images_already_included_eV": 3.03}}, {"line": "O 1s", "atom": "O7", "which_is": "surface O bonded to 2 Zr, and to Al of the species", "atoms_like_it_with_itself": 1, "bond_lengths_ang": {"Zr": [2.04, 2.16], "species Al": [1.84]}, "height_over_the_clean_face's_outermost_heavy_atom_ang": -0.2, "binding_energy_eV": {"r²SCAN": 535.46, "HSE06": 535.49, "PBEsol": 535.55}, "shifts": [{"from": "the substrate's own line", "eV": {"r²SCAN": 0.44, "HSE06": 0.44, "PBEsol": 0.42}, "initial-state_part_in_r²SCAN_eV": 0.0, "final-state_part_in_r²SCAN_eV": 0.44}], "in_r²SCAN": {"bader_charge_without_and_with_the_hole_e": [-1.41, -0.85], "correction_for_the_hole's_images_already_included_eV": 3.03}}], "agreement_of_the_functionals": {"shifts_whose_sign_they_agree_on": 5, "shifts_whose_sign_they_disagree_on": 0, "other_shifts_within_0.1_eV_of_zero_in_one_or_more": 2, "their_mean_span": "0.05 eV, or 4% of the shifts' mean size"}, "clean_face's_top_atoms'_binding_energies_in_r²SCAN_eV": ["O bonded to H and 2 Zr, 0.0 Å deep: 536.23", "Zr bonded to 6 O, 1.2 Å deep: 186.58", "Zr bonded to 7 O, 1.5 Å deep: 186.75", "O bonded to 2 Zr, 0.3 Å deep: 534.55", "O bonded to 3 Zr, 1.8 Å deep: 534.93", "O bonded to 4 Zr, 2.6 Å deep: 535.42", "O bonded to H and 2 Zr, 0.7 Å deep: 536.41"], "structure": {"about": "In Å, with z along the outward normal. The atoms with lines are numbered, and the rest of the species and the slab's nearest atoms follow.", "cell_ang": [[10.255, 0.0, 0.0], [0.0, 10.464, 0.0], [0.0, 0.0, 25.0]], "atoms": ["Al1 0.00 0.00 0.00", "Cl2 -1.83 1.46 0.44", "C3 0.22 -0.43 1.90", "O4 1.42 -1.18 -0.66", "Zr5 -2.81 0.30 -1.81", "O6 -0.99 -0.83 -1.28", "O7 0.92 1.27 -0.96", "H -0.68 -0.90 2.29", "H 0.36 0.48 2.48", "H 1.06 -1.09 2.13", "H 1.87 -1.82 -0.09", "O -4.40 1.28 -1.11", "Zr 2.35 0.27 -2.03", "O -1.53 1.76 -2.58", "Zr 0.12 -2.37 -2.19", "O -3.42 -1.17 -3.25", "Zr 0.16 2.85 -2.22", "O -3.73 -1.31 -0.69", "O -3.87 1.38 -3.59", "H -3.14 3.27 -0.26", "H 1.93 3.35 -0.20", "O 1.23 1.36 -3.57", "O 1.69 -1.20 -3.28", "O 0.97 -3.78 -1.01", "O 1.39 3.92 -0.75", "H -3.22 -1.93 -0.16", "O 4.10 -0.73 -1.42", "H 4.75 -0.06 -1.05", "O -0.66 -1.59 -4.10", "O -1.57 -3.45 -2.52", "O 3.50 1.86 -2.50", "O -3.68 3.88 -0.77", "Zr -4.95 2.84 -2.21", "Zr -4.91 -2.39 -2.18"]}, "run_times": ["the ground state of a slab in VASP, in PBEsol and then r²SCAN and then HSE06, with its answer to a field (125 atoms): 1,910 s on 16 vCPUs (Intel Xeon).", "a core hole of a slab in VASP, in PBEsol and then r²SCAN and then HSE06, 7 runs (125 atoms): 915 to 1,566 s each on 16 vCPUs (AMD EPYC, Intel Xeon)."]}